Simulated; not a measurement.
{"formula": "Mg3Cu13", "space_group": "P4mm", "property": "electric field gradients and quadrupole couplings", "method": {"name": "r²SCAN", "program": "dft", "known_error": "In our tests on 74 crystals, 83 quadrupole couplings of various elements lay typically 10% from the measured ones, and within 25% four times in five, though small ones can be far off."}, "caution": "Some of these results are doubtful; see the notes after them.", "structure": {"cell": {"a": 3.68, "c": 14.801}, "sites": [["Mg", "1a", 0, 0, 0], ["Mg", "1a", 0, 0, 0.2584], ["Mg", "1b", 0.5, 0.5, 0.5133], ["Cu", "1a", 0, 0, 0.5142], ["Cu", "1a", 0, 0, 0.7562], ["Cu", "1b", 0.5, 0.5, 0.0023], ["Cu", "1b", 0.5, 0.5, 0.2548], ["Cu", "1b", 0.5, 0.5, 0.7584], ["Cu", "2c", 0.5, 0, 0.1289], ["Cu", "2c", 0.5, 0, 0.3854], ["Cu", "2c", 0.5, 0, 0.6414], ["Cu", "2c", 0.5, 0, 0.8732]], "relaxed_in": "r²SCAN", "starting_structure": "a guess, made by putting other elements into another crystal's structure, and relaxing or resizing it with learned potentials"}, "values": {"sites": null}, "ground_state": {"method": "r²SCAN", "program": "dft", "energy_above_hull_meV_per_atom": 49, "magnetic_order": "none"}, "notes_on_the_results": {"notes": ["The gradients are for atoms at rest. Vzz is the tensor's principal value of largest size, in 10²¹ V/m², and η its asymmetry. C_Q is the size of eQVzz/h, for ⁶³Cu, which has spin 3/2 and Q = −220 mb (Stone, IAEA, INDC(NDS)-0833, 2021). A site's number counts its element's sites in the structure's order. None is given as a value, since a gradient at Cu didn't settle.", "At Cu1, Vzz = −3.00 along c and η = 0, so ⁶³Cu has C_Q = 15.9 MHz and its NQR line at 7.97 MHz.", "The gradient at Cu2 didn't settle, since its Vzz of about −0.13 changes by 0.13 on a coarser mesh of k-points.", "At Cu3, Vzz = −2.44 along c and η = 0, so ⁶³Cu has C_Q = 13.0 MHz and its NQR line at 6.49 MHz.", "At Cu4, Vzz = −2.63 along c and η = 0, so ⁶³Cu has C_Q = 14.0 MHz and its NQR line at 6.98 MHz.", "The gradient at Cu5 didn't settle, since its Vzz of about −0.04 changes by 0.14 on a coarser mesh of k-points.", "At Cu6, Vzz = −1.95 at right angles to c and η = 0.13, so ⁶³Cu has C_Q = 10.4 MHz and its NQR line at 5.21 MHz.", "At Cu7, Vzz = +0.77 along c and η = 0.49, so ⁶³Cu has C_Q = 4.11 MHz and its NQR line at 2.13 MHz.", "At Cu8, Vzz = −1.16 at right angles to c and η = 0.14, so ⁶³Cu has C_Q = 6.18 MHz and its NQR line at 3.10 MHz.", "At Cu9, Vzz = −0.91 at right angles to c and η = 0.01, so ⁶³Cu has C_Q = 4.84 MHz and its NQR line at 2.42 MHz.", "By Löwdin's projections, Cu1's d orbitals hold 9.83 electrons, and dxy + dx²−y² − (dxz + dyz)/2 − dz² is +0.01, with z along the axis of Vzz; Cu3's d orbitals hold 9.83 electrons, and dxy + dx²−y² − (dxz + dyz)/2 − dz² is +0.01, with z along the axis of Vzz; Cu4's d orbitals hold 9.83 electrons, and dxy + dx²−y² − (dxz + dyz)/2 − dz² is +0.01, with z along the axis of Vzz. These counts move charge from anions to cations, so they compare only between sites with like neighbours, and to about 0.03 electron. A positive imbalance makes Vzz more positive, but uneven p orbitals, which aren't counted, often outweigh it.", "Vzz at other sites: Mg1 +0.16, Mg2 +0.12, Mg3 +0.22.", "At another element's site that isn't called unsure, a coarser mesh of k-points may change the gradient by up to a quarter, or by 0.04 × 10²¹ V/m² where it is small."]}, "run_times": {"this_property": ["r²SCAN single point with electric field gradients (16 atoms, 864 k-points): 60 s on 16 vCPUs (Intel Xeon).", "r²SCAN single point with electric field gradients (16 atoms, 484 k-points): 1.9 min on 4 vCPUs (Intel Xeon).", "r²SCAN single point (16 atoms, 484 k-points): 2.5 min on 4 vCPUs (Intel Xeon).", "Together these used 34 vCPU-minutes."]}}